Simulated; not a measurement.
{"formula": "ScNbC2", "space_group": "P6_3/mmc", "property": "band gap", "method": {"name": "HSE06, without phonons or spin–orbit coupling", "program": "dft", "known_error": "In our tests HSE06 closed several narrow gaps, of up to 0.3 eV, and an optical one of 0.75 eV. A zero can also be false where the real crystal has a lower symmetry."}, "values": {"band_gap_eV": 0.0}, "structure": {"cell": {"a": 3.228, "c": 10.437}, "sites": [["Sc", "2a", 0, 0, 0], ["Nb", "2c", "1/3", "2/3", 0.25], ["C", "4f", "1/3", "2/3", 0.6316]], "relaxed_in": "r²SCAN", "starting_structure": "a calculated one from the Alexandria database"}, "ground_state": {"method": "r²SCAN", "program": "dft", "energy_above_hull_meV_per_atom": 118, "band_gap_eV": 0.0, "magnetic_order": "none"}, "notes_on_the_results": {"notes": ["The remaining notes are on the crystal's structure and ground state.", "The crystal lies 118 meV per atom above another structure of this formula, one from OQMD in space group R-3m."]}, "run_times": {"this_property": ["HSE06 single point with band energies (8 atoms, 243 k-points, bands at 6 k-points): 19 s on 16 vCPUs (AMD EPYC)."]}}